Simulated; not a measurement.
{"material": "amorphous TaYO₄ on GaSb", "family": "amorphous insulators on silicon, germanium and other cubic channels", "design": {"channel": "GaSb", "host": "Y", "guest": "Ta", "share": 0.5, "nitrogen": 0}, "what": "one cell of amorphous TaYO₄", "formula": "Ta16Y16O64", "method": "Quenched from the melt with the learned potential PET-MAD, which also gave the vibrations, and relaxed with its cell in r²SCAN (our DFT code). The gap with vibrations is from one snapshot, so its difference from the gap at rest is noisy. A gap is at Γ. It passes over one filled level for every 20 anions, and up to as many empty ones that are spread over fewer than ten atoms. The optical permittivity is from r²SCAN in VASP.", "check_against_measurements": {"summary": "This method failed its check, against internal photoemission from one group on 12 channels and photoemission from seven groups on silicon. Between channels, a change in the insulator's conduction edge over the channel's valence edge was 0.68 eV off (root mean square), where 0.5 was allowed and predicting no change gives 0.70. A change of insulator was 0.69 eV off for electrons, against 0.64, and 0.87 for holes, against 0.92. Without silica, both were about twice as far off as predicting no change. Against internal photoemission, the conduction edges of insulators other than silica lay 0.5 eV too low on silicon, on average, and 0.5 eV too high on germanium. Barriers for holes were 0.7 eV too high on average, and Al₂O₃'s and HfO₂'s on silicon 0.9 to 2.3 eV too high. Nine of the alloy channels weren't compared, SiGe among them. The channel's gap, which the barrier for electrons subtracts, is unchecked, as are the density, the permittivity and the bonds.", "properties": {}}, "caveats": ["By our own rule, a cell is partly crystallised if its cations' strongest Bragg peak is over half a perfect crystal's. Glassy ones have 0.15 to 0.4 of it, and some lie between.", "The hybrid's gaps of these glasses can miss those of real films by about 2 eV either way. Silica's is 9.9 eV against a measured 8.9 (Afanas'ev and Stesmans, 2000)."], "quench_ps": 14.1, "partly_crystallised": false, "density_g_cm3": 6.656, "optical_permittivity_zz": 3.984, "gap_ev": {"r2scan": 4.178, "hse06": 5.24, "dielectric_dependent_pbe0": 6.015, "dielectric_dependent_pbe0_with_vibrations": 5.642}, "cations": {"Ta": {"anions_around": 5.938, "median_bond_angstrom": 1.984}, "Y": {"anions_around": 7.125, "median_bond_angstrom": 2.343}}, "largest_force_left_ev_angstrom": 0.054, "structure_from_learned_potential": {"lattice_angstrom": [[11.065, 0.0, 0.0], [0.0, 11.065, 0.0], [0.0, 0.0, 11.065]], "sites_fractional": [["O", 0.1008, 0.3114, 0.9004], ["Y", 0.3954, 0.6765, 0.5656], ["O", 0.6779, 0.1902, 0.8752], ["O", 0.5798, 0.3625, 0.9936], ["Y", 0.9178, 0.9928, 0.2913], ["Y", 0.1814, 0.8809, 0.7529], ["O", 0.5329, 0.1038, 0.1765], ["O", 0.4113, 0.5248, 0.1987], ["O", 0.5593, 0.6777, 0.6868], ["O", 0.697, 0.1883, 0.6515], ["Ta", 0.6161, 0.8274, 0.3458], ["O", 0.7862, 0.9838, 0.7073], ["Y", 0.2029, 0.4867, 0.7875], ["O", 0.5015, 0.7835, 0.915], ["Y", 0.6376, 0.8391, 0.7795], ["Ta", 0.0835, 0.4133, 0.3319], ["Ta", 0.1425, 0.2001, 0.7698], ["O", 0.852, 0.1669, 0.2046], ["Ta", 0.7171, 0.3777, 0.8902], ["O", 0.1202, 0.2434, 0.2584], ["O", 0.4587, 0.0642, 0.9341], ["Ta", 0.8162, 0.3165, 0.312], ["O", 0.1653, 0.0007, 0.3885], ["O", 0.2786, 0.6975, 0.7687], ["O", 0.9385, 0.3059, 0.4343], ["O", 0.3229, 0.2415, 0.8503], ["O", 0.7556, 0.4671, 0.3424], ["O", 0.6869, 0.8762, 0.5034], ["O", 0.2827, 0.8779, 0.9307], ["O", 0.3127, 0.4995, 0.6206], ["Ta", 0.3676, 0.3746, 0.5149], ["O", 0.402, 0.2321, 0.5933], ["O", 0.2906, 0.847, 0.5619], ["O", 0.0374, 0.817, 0.8758], ["O", 0.7667, 0.7517, 0.9428], ["O", 0.8818, 0.1122, 0.9446], ["O", 0.5368, 0.0583, 0.4448], ["O", 0.6637, 0.7203, 0.2038], ["Y", 0.698, 0.1594, 0.0723], ["Y", 0.1125, 0.8673, 0.0526], ["Ta", 0.8335, 0.141, 0.7857], ["Ta", 0.3453, 0.7087, 0.9319], ["O", 0.8225, 0.3402, 0.0148], ["O", 0.1474, 0.0746, 0.9171], ["O", 0.7008, 0.1923, 0.4108], ["Y", 0.5088, 0.1821, 0.7655], ["O", 0.037, 0.8497, 0.6152], ["Y", 0.3461, 0.0346, 0.5229], ["Y", 0.4014, 0.3997, 0.0524], ["O", 0.7327, 0.9322, 0.2591], ["O", 0.1604, 0.7835, 0.237], ["O", 0.2276, 0.361, 0.4258], ["O", 0.1985, 0.6698, 0.0333], ["O", 0.7747, 0.5056, 0.5858], ["O", 0.2922, 0.0067, 0.1258], ["Y", 0.138, 0.7918, 0.4325], ["Ta", 0.7582, 0.8229, 0.0949], ["O", 0.1675, 0.5067, 0.2173], ["O", 0.3578, 0.5302, 0.9184], ["O", 0.7357, 0.5372, 0.8268], ["Ta", 0.5388, 0.189, 0.321], ["O", 0.0665, 0.043, 0.1612], ["O", 0.3562, 0.142, 0.3423], ["O", 0.5444, 0.0036, 0.669], ["O", 0.9187, 0.8498, 0.1321], ["O", 0.5816, 0.3808, 0.7487], ["Ta", 0.6338, 0.5216, 0.6657], ["O", 0.6709, 0.9534, 0.0289], ["O", 0.5191, 0.4865, 0.5306], ["O", 0.2388, 0.07, 0.69], ["O", 0.4766, 0.8891, 0.2918], ["O", 0.4686, 0.3444, 0.3682], ["O", 0.2928, 0.2349, 0.097], ["Y", 0.9124, 0.6797, 0.8229], ["O", 0.0422, 0.5249, 0.4494], ["Ta", 0.2728, 0.6499, 0.2096], ["O", 0.2905, 0.659, 0.3855], ["Y", 0.5721, 0.5185, 0.3208], ["O", 0.8551, 0.031, 0.4932], ["O", 0.1421, 0.3299, 0.6627], ["O", 0.8476, 0.3166, 0.7691], ["O", 0.9939, 0.1306, 0.719], ["Y", 0.4725, 0.9174, 0.0861], ["Ta", 0.6826, 0.0621, 0.5448], ["Y", 0.952, 0.4194, 0.6065], ["Ta", 0.3027, 0.1158, 0.9764], ["O", 0.8074, 0.7541, 0.6762], ["Ta", 0.8769, 0.8675, 0.5656], ["O", 0.3918, 0.7389, 0.1152], ["O", 0.9484, 0.3875, 0.2157], ["O", 0.0268, 0.5472, 0.7407], ["O", 0.5499, 0.6877, 0.4204], ["Ta", 0.2104, 0.1003, 0.2556], ["O", 0.646, 0.2972, 0.2241], ["Y", 0.9986, 0.2377, 0.0681], ["O", 0.9294, 0.8182, 0.4108]]}, "structure_after_r2scan": {"lattice_angstrom": [[11.192, -0.251, 0.279], [-0.251, 10.822, -0.173], [0.279, -0.173, 11.018]], "sites_fractional": [["O", 0.1333, 0.3414, 0.9116], ["Y", 0.4053, 0.684, 0.5595], ["O", 0.6817, 0.1873, 0.8766], ["O", 0.5335, 0.3325, 0.9819], ["Y", 0.9213, 0.9942, 0.2853], ["Y", 0.1745, 0.8725, 0.7478], ["O", 0.5412, 0.1019, 0.1977], ["O", 0.4191, 0.5173, 0.1587], ["O", 0.5559, 0.6959, 0.6929], ["O", 0.7613, 0.2107, 0.638], ["Ta", 0.626, 0.8149, 0.3503], ["O", 0.8195, 0.9952, 0.7194], ["Y", 0.1848, 0.5185, 0.7828], ["O", 0.5061, 0.7996, 0.9233], ["Y", 0.6473, 0.8589, 0.7879], ["Ta", 0.0905, 0.4079, 0.3358], ["Ta", 0.1594, 0.2109, 0.7843], ["O", 0.8531, 0.1688, 0.201], ["Ta", 0.6883, 0.3875, 0.9078], ["O", 0.0959, 0.2135, 0.2842], ["O", 0.4561, 0.0524, 0.9465], ["Ta", 0.8204, 0.3388, 0.2919], ["O", 0.1693, 0.9804, 0.3877], ["O", 0.2915, 0.7126, 0.7696], ["O", 0.9308, 0.3365, 0.423], ["O", 0.3236, 0.2146, 0.8697], ["O", 0.7667, 0.4945, 0.3133], ["O", 0.6873, 0.8906, 0.4999], ["O", 0.2613, 0.8914, 0.9337], ["O", 0.2783, 0.5353, 0.5971], ["Ta", 0.3476, 0.3787, 0.5387], ["O", 0.4098, 0.2321, 0.597], ["O", 0.2821, 0.8412, 0.5607], ["O", 0.0437, 0.7649, 0.8689], ["O", 0.7751, 0.7676, 0.9229], ["O", 0.8912, 0.1368, 0.9541], ["O", 0.5348, 0.0739, 0.4608], ["O", 0.6509, 0.7152, 0.1822], ["Y", 0.6982, 0.1656, 0.0793], ["Y", 0.1035, 0.8129, 0.0543], ["Ta", 0.8422, 0.1589, 0.7982], ["Ta", 0.3619, 0.6979, 0.9234], ["O", 0.7669, 0.3732, 0.0488], ["O", 0.1302, 0.0845, 0.9124], ["O", 0.7001, 0.2132, 0.4133], ["Y", 0.5024, 0.1887, 0.7844], ["O", 0.028, 0.8397, 0.6185], ["Y", 0.3343, 0.0349, 0.5166], ["Y", 0.3461, 0.3827, 0.0229], ["O", 0.7381, 0.9231, 0.2538], ["O", 0.1471, 0.7354, 0.2298], ["O", 0.2161, 0.3546, 0.4346], ["O", 0.2105, 0.6332, 0.0045], ["O", 0.7635, 0.5107, 0.6004], ["O", 0.3094, 0.993, 0.1431], ["Y", 0.1296, 0.7619, 0.4301], ["Ta", 0.7588, 0.8217, 0.0844], ["O", 0.1941, 0.4638, 0.1999], ["O", 0.39, 0.5314, 0.8836], ["O", 0.7012, 0.5527, 0.8455], ["Ta", 0.5335, 0.2025, 0.3392], ["O", 0.0807, 0.0169, 0.1522], ["O", 0.3518, 0.1465, 0.3461], ["O", 0.5835, 0.0285, 0.6815], ["O", 0.9165, 0.8361, 0.1255], ["O", 0.5862, 0.3717, 0.7497], ["Ta", 0.6195, 0.5309, 0.6819], ["O", 0.6799, 0.9588, 0.0292], ["O", 0.4931, 0.4869, 0.5747], ["O", 0.2251, 0.0688, 0.687], ["O", 0.4858, 0.8759, 0.3182], ["O", 0.4609, 0.3614, 0.3808], ["O", 0.2519, 0.2058, 0.1005], ["Y", 0.8959, 0.6661, 0.7902], ["O", 0.0678, 0.5563, 0.4152], ["Ta", 0.2819, 0.6271, 0.2063], ["O", 0.3134, 0.6576, 0.3677], ["Y", 0.5773, 0.5081, 0.2706], ["O", 0.8603, 0.0406, 0.4846], ["O", 0.2259, 0.336, 0.6818], ["O", 0.8363, 0.3462, 0.8102], ["O", 0.0001, 0.2042, 0.7181], ["Y", 0.4862, 0.9172, 0.1083], ["Ta", 0.6917, 0.0829, 0.5411], ["Y", 0.9059, 0.3829, 0.6192], ["Ta", 0.2918, 0.0682, 0.9823], ["O", 0.7929, 0.7618, 0.6626], ["Ta", 0.8782, 0.8786, 0.5637], ["O", 0.3749, 0.7454, 0.1079], ["O", 0.9683, 0.3862, 0.2015], ["O", 0.0111, 0.5248, 0.7148], ["O", 0.5691, 0.6615, 0.4124], ["Ta", 0.2107, 0.0909, 0.2613], ["O", 0.6429, 0.309, 0.2341], ["Y", 0.0321, 0.2187, 0.0777], ["O", 0.9317, 0.8221, 0.4077]]}, "run_times": ["r²SCAN and HSE06 on the channel's crystal in our DFT code (8 atoms): 64 s on 16 vCPUs (AMD EPYC).", "melt, quench and vibrations of the glass with PET-MAD, 6 runs (96 atoms): 1,339 to 1,531 s each on 4 vCPUs (AMD EPYC).", "r²SCAN relaxation of the glass in our DFT code, 6 runs (96 atoms): 94 to 526 s each on 16 vCPUs (AMD EPYC, Intel Xeon).", "levels of the glass in our DFT code, once with HSE06 and twice with dielectric-dependent PBE0, 6 runs (96 atoms): 187 to 313 s each on 16 vCPUs (AMD EPYC, Intel Xeon).", "melt and quench of the insulator on the channel with PET-MAD, 10 runs (250 atoms): 611 to 1,445 s each on 16 vCPUs (AMD EPYC, Intel Xeon).", "r²SCAN relaxation of the stack in our DFT code, 10 runs (250 atoms): 317 to 1,042 s each on 16 vCPUs (AMD EPYC, Intel Xeon)."]}